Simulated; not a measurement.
{"formula": "SrIr2", "space_group": "P6_3/mmc", "property": "plasma frequency and Fermi velocity", "method": {"name": "r²SCAN", "program": "The DFT code and BoltzTraP2 26.3.1", "known_error": "In our tests on 28 metals, its plasma frequencies missed the measured ones by 13% in the median and were mostly too high, most of all in the magnets Fe and FeSn, at 1.7 and 2.6 times the measured."}, "notes": ["BoltzTraP2 interpolated the bands from 1254 irreducible k-points. The sums over the Fermi surface are at 300 K, without spin–orbit coupling. The plasma frequency is Drude's, unscreened. All electrons are taken to have one mean free path λ, which isn't calculated. Correlations that make electrons heavier are left out."], "structure": {"cell": {"a": 5.422, "c": 8.931}, "sites": [["Sr", "4f", "1/3", "2/3", 0.0683], ["Ir", "2a", 0, 0, 0], ["Ir", "6h", 0.8311, 0.6622, 0.25]], "relaxed_in": "r²SCAN", "starting_structure": "a calculated one from the Alexandria database"}, "values": {"plasma_frequency_eV": 4.05, "rms_fermi_velocity_1e5_m_per_s": 4.03, "resistivity_times_mean_free_path_1e-16_ohm_m2": 12.9, "lowest_plasma_frequency_eV": 3.98, "highest_plasma_frequency_eV": 4.19, "resistivity_times_mean_free_path_along_best_axis_1e-16_ohm_m2": 12.4, "resistivity_times_mean_free_path_along_worst_axis_1e-16_ohm_m2": 13.1}, "ground_state": {"method": "r²SCAN", "program": "dft", "energy_above_hull_meV_per_atom": 56, "magnetic_order": "none"}, "notes_on_the_results": {"notes": ["The plasma frequency is 3.98 eV in the ab plane and 4.19 along c, with a root mean square of 4.05. On their own k-mesh, these sums have 0.73 states per eV and atom at the Fermi level.", "The resistivity times λ is 13.1 × 10⁻¹⁶ Ω m² in the ab plane and 12.4 along c, with a harmonic mean of 12.9.", "The remaining notes are on the crystal's structure and ground state.", "The crystal lies 56 meV per atom above another structure of this formula, one from our own calculations in space group P4_132."]}, "run_times": {"this_property": ["r²SCAN single point with band energies (12 atoms, 320 k-points, bands at 48 k-points): 55 s on 4 vCPUs (Intel Xeon).", "r²SCAN single point with band energies, 9 runs (12 atoms, 320 k-points): from 7 s (bands at 95 k-points) to 38 s (bands at 320 k-points) on 16 vCPUs, summing to 3.5 min.", "BoltzTraP2, band interpolation and Boltzmann transport, 5 runs (12 atoms, 10 bands): from 5 s (48 irreducible k-points) to 19 s (1,254 irreducible k-points) on 4 vCPUs (Intel Xeon), summing to 44 s.", "Together these used 62 vCPU-minutes."]}}